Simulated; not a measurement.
{"formula": "Pd2AsO4", "space_group": "P-1", "property": "relaxed structure and formation energy", "method": {"name": "r²SCAN", "program": "dft", "known_error": "On oxides and halides in our tests, it missed measured formation enthalpies by 0.07 eV per atom and volumes by 1% on average. Its competing phases and elements may have used any of our builds. Put on one zero, their energies agreed within 0.13 meV per atom in nine of ten, but about one magnetic run in fifty ended in another state."}, "notes": ["A learned potential took the relaxation's first steps, and DFT finished it. No distortion of lower symmetry was looked for, except any that an order of spins or orbitals brings, so the crystal may be unstable against one.", "The hull is built from a list of measured and predicted phases of these elements, in the same method. Most of those were relaxed by a learned potential and then loosely by DFT, which in a few left the potential's cell as it was.", "In our tests the cohesive energies of 22 transition metals missed by 0.4 eV per atom on average, and a compound carries its elements' errors in proportion.", "The states at the Fermi level are averaged over about 0.1 eV.", "A label such as Pd1 counts that element's sites, in the structure's order.", "The formation energy is relative to fcc Pd (ferromagnetic in r²SCAN, unlike the real metal; the moments lower that metal by about 10 meV per Pd atom), black As (not its usual form) and O₂ molecules.", "Our list of phases has no other structure of this formula, so none was compared.", "Without a U, r²SCAN can turn an insulating oxide or halide with moments into a metal.", "r²SCAN can give a metal moments that are too large, or that the real one lacks, and can choose the wrong order."], "caution": "Some of these results are doubtful; see the notes after them.", "values": {"formation_energy_eV_per_atom": -0.737, "energy_above_hull_meV_per_atom": 135, "cohesive_energy_eV_per_atom": 3.94, "band_gap_eV": 0.0, "states_at_fermi_level_per_eV_per_atom": 0.28, "unenhanced_sommerfeld_coefficient_mJ_per_K2_per_mol_of_atoms": 0.67, "density_g_per_cm3": 6.39, "volume_Å3_per_atom": 13.06, "magnetic_order": "ferromagnetic", "kind_of_order_is_decided_in_this_method": false, "net_moment_μB_per_formula_unit": 0.39, "dimensions_of_bonding": 3, "is_polar": false, "nearest_neighbours_Å": {"As–O": 1.8, "Pd–O": 1.97}, "neighbours": {"Pd1": "6 O (2 at 2.02, 2 at 2.07 and 2 at 2.20 Å) [PdO₆ octahedron, angles 77 to 103°]", "Pd2": "4 O (2 at 1.97 and 2 at 2.05 Å) [PdO₄ square]", "Pd3 and Pd4": "4 O at 1.98 to 2.04 Å and 2 Pd at 2.75 Å [PdO₄ square, angles 76 to 104°]", "As": "3 O (1 at 1.80, 1 at 1.85 and 1 at 1.87 Å) [AsO₃ trigonal pyramid]", "O1, O3 and O4": "1 As at 1.80 to 1.87 Å and 2 Pd at 1.98 to 2.20 Å", "O2": "3 Pd (1 at 1.97, 1 at 2.01 and 1 at 2.02 Å)"}, "lowest_mixture_of_other_formulas": [{"formula": "PdAs2O6", "space_group": "P-31m", "share_of_atoms": 0.6, "formation_energy_eV_per_atom": -1.092, "structure_is_from": "the Materials Project"}, {"formula": "PdO", "space_group": "P4_2/mmc", "share_of_atoms": 0.343, "formation_energy_eV_per_atom": -0.586, "structure_is_from": "the Materials Project"}, {"formula": "Pd5As", "space_group": "C2/m", "share_of_atoms": 0.057, "formation_energy_eV_per_atom": -0.273, "structure_is_from": "the Materials Project"}], "energy_above_that_mixture_meV_per_atom": 135}, "structure": {"cell": {"a": 5.491, "b": 6.173, "c": 6.673, "alpha": 115.12, "beta": 98.34, "gamma": 108.93}, "sites": [["Pd", "1a", 0, 0, 0], ["Pd", "1b", 0, 0, 0.5], ["Pd", "1c", 0, 0.5, 0], ["Pd", "1e", 0.5, 0.5, 0], ["As", "2i", 0.3388, 0.6803, 0.6888], ["O", "2i", 0.0377, 0.6383, 0.7728], ["O", "2i", 0.1223, 0.8869, 0.2245], ["O", "2i", 0.3273, 0.3627, 0.6542], ["O", "2i", 0.4016, 0.1729, 0.02]], "relaxed_in": "r²SCAN", "before_relaxation": {"source": "a guess, made by putting other elements into another crystal's structure, and relaxing or resizing it with learned potentials", "space_group": "P-1", "cell": {"a": 5.513, "b": 6.127, "c": 6.728, "alpha": 115.87, "beta": 98.01, "gamma": 108.64}, "sites": [["Pd", "1a", 0, 0, 0], ["Pd", "1b", 0, 0, 0.5], ["Pd", "1c", 0, 0.5, 0], ["Pd", "1e", 0.5, 0.5, 0], ["As", "2i", 0.3427, 0.6882, 0.6932], ["O", "2i", 0.0402, 0.651, 0.7799], ["O", "2i", 0.1252, 0.8909, 0.2271], ["O", "2i", 0.3224, 0.3671, 0.6544], ["O", "2i", 0.3963, 0.1703, 0.0201]]}}, "notes_on_the_results": {"notes": ["Through its 4 to 6 O, each Pd shares edges with 0 to 2 Pd and 0 to 2 As, and corners with 2 to 6 Pd (Pd–O–Pd 111 to 120°) and 0 to 4 As. Through its 3 O, As shares an edge with 1 Pd, and corners with 4 Pd.", "The relaxed crystal is itself among the listed phases, one built by analogy with a form of BiPd₂O₄.", "The magnetic order is undecided, since the lowest states are too close to rank with confidence.", "It has no gap, as the valence and conduction bands overlap, by at least 0.60 eV."]}, "run_times": {"relaxation_and_ground_state": ["The learned potential PET-MAD, first guess at the structure, which DFT may not use (14 atoms): 16 s on 4 vCPUs (AMD EPYC).", "r²SCAN single point, 27 runs (spin-polarised): from 9 s (14 atoms, 120 k-points, light settings) to 4.5 min (28 atoms, 360 k-points) on 16 vCPUs (AMD EPYC), summing to 22 min.", "r²SCAN single point (14 atoms, 120 k-points, light settings): 13 s on 4 vCPUs (AMD EPYC).", "r²SCAN relaxation, 5 runs (spin-polarised): from 94 s (14 atoms, 240 k-points, 10 steps) to 10 min (56 atoms, 180 k-points, 8 steps) on 16 vCPUs, summing to 27 min.", "r²SCAN single point with band energies, 3 runs (14 atoms, 720 k-points, spin-polarised): from 61 s (bands at 45 k-points) to 84 s (bands at 604 k-points) on 16 vCPUs (AMD EPYC), summing to 3.5 min.", "Together these used 14 vCPU-hours."]}}